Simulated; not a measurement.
{"formula": "PbSb2Te4", "space_group": "R-3m", "property": "lattice thermal conductivity", "of": {"temperature_K": 300}, "method": {"name": "the phonons' Boltzmann equation with three-phonon, four-phonon and isotope scattering, and wave-like tunnelling between branches, on forces from r²SCAN+rVV10", "program": "The DFT code, phono3py 4.13 and FourPhonon 1.3, with our own scripts for the force constants", "known_error": "In our test of r²SCAN+rVV10 near 300 K on 14 crystals of layers or chains, and none of molecules, it was typically a factor of 1.4 from the measured value, and mostly too high."}, "notes": ["The crystal is taken as perfectly ordered, and any mixing of its elements on one kind of site, as in a solid solution, would usually lower the conductivity, and greatly if their masses differ widely.", "The conductivity is a mean over directions, for the perfect lattice as it is at 0 K, whether or not that survives to this temperature.", "The force constants were fitted to the forces in 114 randomly displaced supercells, with Born charges found by perturbation theory with r²SCAN.", "Across weak bonds the value is the least sure: in three layered crystals, other random supercells moved it by 11 to 24%, and the ratio of the best direction to the worst by up to 37%.", "The strongest bonds set the cubic forces' share, which says little of a loosely held atom.", "The carriers' medians are weighted by the heat that each mode carries, and that of the free path needn't be the product of the other two. These medians follow whichever modes still carry the heat, so more scattering can raise them.", "The carriers' speed along a direction is only its part that way, and the figures that name no direction are of the mean.", "Branches are counted from the lowest at each wavevector.", "The phonons' mesh has 1,521 wavevectors, and a listed mode's share of the heat is that of all its equivalent wavevectors together. The modes nearest Γ also stand for the longer waves that the mesh misses, so their shares, and those of the lowest frequencies, depend on the mesh.", "Tunnelling between branches is in the conductivity, and is left out of the shares of the heat and of the medians.", "An element's sites are numbered in the order in which the structure lists them.", "Wavevectors q are in the reciprocal axes of the conventional cell.", "The vibrations are calculated without spin–orbit coupling, which can shift them with such heavy atoms.", "The remaining notes are on the crystal's structure and ground state.", "Without spin–orbit coupling, the gap in r²SCAN+rVV10 of a compound of Pb, Bi or Po can be far wider than the real one, as it is in PbTe and Bi₂Te₃.", "With spin–orbit coupling a gap in r²SCAN+rVV10 is usually too narrow, so it needn't be nearer the real one than the gap without."], "structure": {"cell": {"a": 4.363, "c": 42.3}, "sites": [["Pb", "3a", 0, 0, 0], ["Sb", "6c", 0, 0, 0.4265], ["Te", "6c", 0, 0, 0.132], ["Te", "6c", 0, 0, 0.2862]], "relaxed_in": "r²SCAN+rVV10", "starting_structure": "a calculated one from the Materials Project"}, "values": {"conductivity_W_per_m_K": 1.1, "conductivity_by_axis_W_per_m_K": {"a": 1.3, "b": 1.3, "c": 0.56}, "isotopically_pure_conductivity_W_per_m_K": 1.1, "conductivity_in_100_nm_grains_W_per_m_K": 0.88, "conductivity_by_axis_within_one_100_nm_grain_W_per_m_K": {"a": 1.1, "b": 1.1, "c": 0.39}, "frequency_below_which_heat_is_carried_in_100_nm_grains_cm-1": {"50%": 39, "90%": 105}, "percent_of_heat_by_the_lowest_three_branches_in_100_nm_grains": 55, "lattice_thermal_diffusivity_mm2_per_s": 0.87, "isochoric_heat_capacity_MJ_per_m3_K": 1.23, "heat_carriers": {"median_free_path_nm": 8.8, "median_speed_km_per_s": 1.2, "median_lifetime_ps": 7.8, "percent_of_heat_capacity_that_carries_half_the_heat": 2.6}, "heat_carriers_along_the_best_direction": {"median_speed_km_per_s": 1.0, "median_lifetime_ps": 6.5, "percent_of_heat_capacity_that_carries_half_the_heat": 2.1}, "heat_carriers_along_the_worst_direction": {"median_speed_km_per_s": 0.92, "median_lifetime_ps": 32, "percent_of_heat_capacity_that_carries_half_the_heat": 0.15}, "frequency_below_which_heat_is_carried_cm-1": {"50%": 30, "90%": 95}, "percent_of_heat_by_frequency_cm-1": {"0 to 20": 29, "20 to 40": 31, "40 to 60": 16, "60 to 80": 8, "80 to 100": 7, "100 to 120": 4, "over 120": 5}, "percent_of_heat_by_branch": {"1": 25, "2": 18, "3": 20, "4": 4, "5": 5, "6": 4, "7 to 21": 24}, "modes_that_carry_the_most_heat": [{"branch": 3, "at": "q = (0, 0, 1/3)", "equivalent_wavevectors": 2, "frequency_cm-1": 6, "speed_km_per_s": 2.4, "lifetime_ps": 310, "percent_of_heat": 3.1}, {"branch": 3, "at": "q = (0, 1/13, 1/3)", "equivalent_wavevectors": 6, "frequency_cm-1": 20, "speed_km_per_s": 2.7, "lifetime_ps": 26, "percent_of_heat": 2.9}, {"branch": 1, "at": "q = (1/13, 0, 0)", "equivalent_wavevectors": 6, "frequency_cm-1": 11, "speed_km_per_s": 1.9, "lifetime_ps": 37, "percent_of_heat": 2.4}, {"branch": 1, "at": "q = (1/13, 0, 1/3)", "equivalent_wavevectors": 6, "frequency_cm-1": 9, "speed_km_per_s": 1.5, "lifetime_ps": 66, "percent_of_heat": 2.4}, {"branch": 2, "at": "q = (1/13, 0, 1/3)", "equivalent_wavevectors": 6, "frequency_cm-1": 10, "speed_km_per_s": 1.7, "lifetime_ps": 54, "percent_of_heat": 2.3}, {"branch": 3, "at": "q = (1/13, 0, 0)", "equivalent_wavevectors": 6, "frequency_cm-1": 21, "speed_km_per_s": 2.6, "lifetime_ps": 18, "percent_of_heat": 2.3}, {"branch": 2, "at": "q = (1/13, 0, 0)", "equivalent_wavevectors": 6, "frequency_cm-1": 12, "speed_km_per_s": 1.9, "lifetime_ps": 26, "percent_of_heat": 1.7}, {"branch": 2, "at": "q = (1/13, 0, 2/3)", "equivalent_wavevectors": 6, "frequency_cm-1": 10, "speed_km_per_s": 1.2, "lifetime_ps": 72, "percent_of_heat": 1.3}], "heat_capacity_weighted_anharmonic_linewidth_percent_of_frequency": 3.9, "cubic_forces_at_classical_thermal_displacements_percent_of_harmonic": 23, "four_phonon_percent_of_heat_carrying_phonons_scattering": 11, "tunnelling_percent_of_conductivity": 18}, "ground_state": {"method": "r²SCAN+rVV10", "program": "dft", "energy_above_hull_meV_per_atom": 7, "magnetic_order": "none"}, "notes_on_the_results": {"notes": ["The conductivity would be 11% higher without four-phonon scattering, and 1% lower in the relaxation-time approximation.", "Our own correction for the longest sound waves, which phono3py's mesh samples poorly, gives 5% of the conductivity.", "The grains' walls are taken to scatter every phonon. The conductivity in grains includes 0.19 W/(m K) of tunnelling, which was calculated again with the walls' scattering added to the modes' widths. The values by axis within one grain include tunnelling.", "Tunnelling isn't calculated again for the mean values without four-phonon scattering and with one isotope of each element, but is held at 0.20 W/(m K).", "By the fitted force constants, the lowest optical mode at Γ is 33 cm⁻¹, moving the atoms mostly perpendicular to c, with 57% of its kinetic energy on Sb and 43% on Te (33% on Te1); and the lowest mode of the waves that double the cell, at q = (0, 0, 3/2), is 15 cm⁻¹, moving the atoms mostly perpendicular to c, with 43% of its kinetic energy on Te (22% on Te2 and 20% on Te1), 30% on Sb and 27% on Pb. Under 40 cm⁻¹ the fit can be off by tens of cm⁻¹, and can hide a weak instability. A mode can be low because its atoms are heavy, so these shares needn't show which atom is held most loosely.", "A separate calculation of its harmonic spectrum, by frozen waves, found no imaginary mode at its own wavevectors."]}, "run_times": {"this_property": ["Drawing of randomly displaced supercells: 1 s on 4 vCPUs (Intel Xeon).", "r²SCAN+rVV10 single point, 118 runs: from 9 s (21 atoms, 16 k-points) to 37 s (35 atoms, 24 k-points) on 16 vCPUs, summing to 37 min.", "r²SCAN DFPT permittivity and Born charges with their ground state (7 atoms, 196 k-points, 392-point k-mesh for the density and further k-points of its own for the field's response): 6.4 min on 4 vCPUs (Intel Xeon 6975P-C).", "phono3py and FourPhonon, phonon Boltzmann transport with three-phonon scattering and randomly sampled four-phonon processes, after a fit of force constants to given forces (7 atoms, 1,521 three-phonon q-points): 5.1 min on 16 vCPUs (AMD EPYC).", "Together these used 12 vCPU-hours."]}}